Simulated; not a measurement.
{"formula": "Zr3TiGa2", "space_group": "Cmmm", "property": "magnetocrystalline anisotropy and orbital moments", "method": {"name": "r²SCAN with spin–orbit coupling, in the projected form, by second variation, summed by tetrahedra", "program": "dft", "known_error": "On 20 ferromagnetic metals in our tests, given their measured structures and orders, it had the measured easy direction for 16 and the anisotropy constant within a factor of two for 10, but another order can reverse its sign. r²SCAN has no unique form for spins that can tilt. On 60 random magnets with small cells, in the DFT code but with smearing, older PAW data and coarser k-meshes, the spin–orbit part in its multicollinear form, which we trust less, differed from the projected form's by a median of 21%, and had the other sign for 6. In the projected form, second variation came within 10% of self-consistent runs for 56 of the 58 of those that had both."}, "notes": ["In the calculated order, spins are opposed in all of the Ti–Ti pairs at 3.74 Å and in none at 4.41 Å. The real crystal's pattern can be another.", "The anisotropy is for 0 K, and includes the dipolar energy. We haven't tested the orbital moments against measurements.", "The remaining notes are on the crystal's structure and ground state.", "r²SCAN can give a metal moments that are too large, or that the real one lacks, and can choose the wrong order."], "values": {"anisotropy_constant_MJ_per_m3": 0.13, "anisotropy_energy_meV_per_magnetic_atom": 0.091, "easy_axis": "a", "hard_axis": "c", "direction_is_clear_of_the_k_point_error": true, "orbital_moments_μB": {"spins along a": {"Ti": -0.033}, "spins along b": {"Ti": -0.033}}}, "structure": {"cell": {"a": 4.412, "b": 14.004, "c": 3.743}, "sites": [["Zr", "2a", 0, 0, 0], ["Zr", "4i", 0, 0.3259, 0], ["Ti", "2c", 0.5, 0, 0.5], ["Ga", "4j", 0, 0.1527, 0.5]], "relaxed_in": "r²SCAN", "starting_structure": "a calculated one from the Alexandria database"}, "ground_state": {"method": "r²SCAN", "program": "dft", "energy_above_hull_meV_per_atom": 84, "magnetic_order": "antiferromagnetic"}, "notes_on_the_results": {"notes": ["Spin–orbit coupling is added to the collinear state by second variation. In r²SCAN the spin moments within atomic spheres are Ti ±1.28, Ga ±0.04 μB.", "The easiest direction is a. Spins along b cost 0.091 meV per magnetic atom more, and along c, the hardest, 0.220. The barrier between the first two is K = 0.126 MJ/m³, to within about 0.010 from the k-points and how they are summed.", "In meV per magnetic atom, the energy along b less that along a is made of +0.080 from spin–orbit coupling in second variation with smearing, +0.008 from removing the smearing and +0.004 from the dipolar fields between the atoms (without a sample's shape). Half the change in each element's spin–orbit energy is Zr +0.075, Ti +0.002, Ga +0.004. That splits what two elements cause together equally between them, and would add up to the first part if second order were exact.", "Orbital moments are means over a site's atoms, projected on orthogonalised (Löwdin) atomic orbitals, in second variation, and positive where parallel to the atom's spin.", "The dipolar part is summed over the spin density of the run without spin–orbit coupling. It leaves out each atom's field on itself, taking an atom to be all the points that lie nearest to it. With touching spheres as the atoms, it would be +0.003 meV per magnetic atom, in place of +0.004.", "In its projected form, r²SCAN sees the spin density only along the direction that is being tested, so a tilt of the spins away from that direction has no exchange field.", "The finest k-mesh has 1,296 points. The directions' energies are summed on it by tetrahedra, which have no smearing but converge more slowly with the k-mesh. The density, the spin and orbital moments and the elements' shares have a Gaussian smearing of 0.1 eV. The PAW data and the cutoff, of 396 eV, are the defaults of the DFT code."]}, "run_times": {"this_property": ["r²SCAN single point (12 atoms, 162 k-points, spin-polarised): 15 s on 8 vCPUs (Intel Xeon).", "NumPy and SciPy, dipolar sum over the spin density: 3 s on 8 vCPUs (Intel Xeon).", "r²SCAN single point with force-theorem magnetic anisotropy, continued from the converged state (12 atoms, 162 k-points, 1,296-point k-mesh for the non-self-consistent bands, spin-polarised): 2.1 min on 8 vCPUs (Intel Xeon).", "Together these used 20 vCPU-minutes."]}}